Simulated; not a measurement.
{"title": "First ligand exchange, on α-cristobalite SiO₂(101) with 4.9 single silanols per nm²: InCl₃ monomer binds at O–H and loses Cl as HCl", "sort": "first ligand exchange", "process": "Steps of this sort occur in a precursor's half-cycle of atomic layer deposition. These molecules and this surface are one of many combinations that were calculated for comparison, and need not be a working process.", "equation": "O–H* + InCl₃ → O–InCl₂* + HCl", "notation": "A star marks what is bound to the surface. InCl₃ arrives as a monomer. Such compounds can form dimers or chains, and the energies leave out what it takes to part those.", "surface": "α-cristobalite SiO₂(101) with 4.9 single silanols per nm²", "molecules": ["InCl₃, indium trichloride", "HCl, hydrogen chloride"], "series": [{"series": "on several surfaces: InCl₃ monomer binds at X–H and loses Cl as HCl", "what_changes": "the surface", "here": "α-cristobalite SiO₂(101) with 4.9 single silanols per nm²"}, {"series": "on α-cristobalite SiO₂(101) with 4.9 single silanols per nm²: MCl₃ binds at O–H and loses Cl as HCl", "what_changes": "the central atom M", "here": "In (monomer)"}, {"series": "on α-cristobalite SiO₂(101) with 4.9 single silanols per nm²: InL₃ binds at O–H and loses L as HL", "what_changes": "the ligand L", "here": "Cl (monomer)"}], "method": {"slab": "The slab was cut from the bulk crystal, with two sheets of tetrahedra. Its lowest layers are held at the bulk's places, and their cut bonds are capped with H. Its top was annealed with the learned potential PET-MAD-S 1.6, and r²SCAN+rVV10 then chose among several forms. The cell has r²SCAN+rVV10's own lattice constants. For this record DFT relaxed all but the 40 held atoms of the slab's 112 (Si₃₂H₁₆O₆₄), in a periodic cell of 12.86 by 12.86 Å at 99° (1.63 nm²) that is 25 Å high. Any DFT that went into making the slab beforehand, as for its lattice constants, was done in our DFT code, another plane-wave PAW code.", "dft": "Plane-wave PAW DFT in VASP 6.6.1, with a cutoff of 500 eV, the Γ point alone, Gaussian smearing of 0.01 eV and a dipole correction. Each gas is one molecule in a box, at the same cutoff. The PAW datasets are VASP's Cl_h, H_GW, In_d, O_GW_new and Si, whose projectors are applied in real space on slabs. Structures were converged on r²SCAN+rVV10's own forces, to 0.03 eV/Å unless a doubt says otherwise, by our optimiser, in which a learned potential only chooses the next point. Each energy is then a single point from a fresh start, with its total moment held at a whole number. Where a closed shell on a slab had orbitals that polarise easily, or a narrow gap, a start with opposed moments was tried too, and a triplet if that won, if the gap was narrow or, in r²SCAN+rVV10, if one atom had filled and empty levels close together. A molecule with a small gap was tried at other total moments. Other methods began from r²SCAN+rVV10's moments, and on a slab kept an open shell's total. The lowest state is given, and that search can miss a lower one. The values in HSE06-D3(BJ), rev-vdW-DF2 and RPBE are such single points on r²SCAN+rVV10's structures, and not those methods' own minima or saddles. RPBE has no dispersion term, so can put a state that dispersion binds, as it does a large adsorbed molecule, far too high. Short launches in RPBE start each run, seed its spins, and print the charges of r²SCAN+rVV10's orbitals, which they then hold still. Their energies and forces, of which VASP can warn, aren't used.", "search": "Paths were searched with the potential PET-MAD (PET-MAD-S 1.6, learned from r²SCAN without spin), with D3(BJ) added. From 16 choices of reacting atoms it relaxed 221 poses with the bonds half made, tried to climb from 32 of them to saddles, and drove the bonds from 20 other starts, and found 15 paths, repeats included. The choices were of these sorts: at an OH bonded to one Si, with that group's own hydrogen; at an OH bonded to one Si, with the proton of a neighbour, an OH bonded to one Si; at an OH bonded to one Si, with that group's own hydrogen, from a start that also touches an OH bonded to one Si. A second learned potential made 166 further searches for saddles and relaxed 200 poses of the adsorbed gas. 7 of the lowest paths were then tried in DFT. The record gives one that runs downhill from the gas if there is one, and otherwise the lowest, preferring those without side reactions. Each saddle has a negative curvature in DFT, and was followed down on both sides. A lower path, or another reaction altogether, may exist. Any barrier between the gas and the path's start wasn't searched for in DFT.", "clusters": "A value “on a cluster” is the slab's in HSE06-D3(BJ), plus the named method's less HSE06-D3(BJ)'s on H12Cl3InO3Si3, which is cut from each structure around the reacting atoms, with H on its 9 cut bonds. A gas is its own cluster. Those runs are PySCF's, all-electron and scalar-relativistic (X2C), with density fitting and no counterpoise correction. The functionals are in x2c-TZVPPall with added diffuse functions, and the VV10 and rVV10 terms are evaluated on densities that were converged without them. CCSD(T) is on restricted Hartree–Fock orbitals in x2c-TZVPPall, with a frozen core, and without the empty natural orbitals that MP2 and HSE06 hardly fill. MP2 adds those orbitals and the step to x2c-QZVPPall with diffuse functions, without extrapolating. Whatever the cluster leaves out, such as most of a molecule's binding by dispersion, stays the hybrid's. As a test of the cut, the change from r²SCAN+rVV10 to HSE06-D3(BJ) in the barrier differs by 0.00 eV between cluster and slab, or 1% of that value. In six other cases, ωB97M-V's values on a cluster lay a mean 0.07 eV (6%) from its values on the whole slab in our DFT code, mostly binding more, and 0.19 eV (25%) for one adsorption.", "zero_point_terms": "They are harmonic, from the vibrations of 7 atoms at and around the reacting bonds, with all the others held. Each is for r²SCAN+rVV10's own states, and needn't suit a method whose value is between others. DFT's are from central differences of 0.03 Å, which soften the turning of an X–H, so that a free H₂'s or HF's reads up to about 200i cm⁻¹. "}, "known_errors": ["This sort of step missed our check against measurements. Against 4 measured apparent activation energies, of silanes with silica's OH and of water with Al–CH₃, with zero-point terms added, r²SCAN+rVV10 was off by 0.27 eV on average (31% of their mean size), and too low in 2. On the same structures the error was 0.26 eV (30%) in HSE06-D3(BJ), 0.28 eV (33%) in rev-vdW-DF2, 0.48 eV (56%) in RPBE. Of 5 differences over 0.3 eV between those cases, r²SCAN+rVV10 had the right sign in 3, and was off by 0.45 eV (55%) on average. One reference was measured in supercritical CO₂, and one is our slope through two measured rates. No barrier of a metal precursor, or on a nitride, was checked. As a rough test of energies, one molecule's ligand exchanges in r²SCAN+rVV10 released this share of a whole cycle's measured heat, which includes the film's condensation: 72% for Al₂O₃. These checks, and any counts of repeated searches, are from calculations in our DFT code, another code. On our DFT code's structures for 81 cases, VASP's barriers and energies differed from that code's by a mean 0.016 eV in r²SCAN+rVV10 (1.4% of their mean size), by 0.009 eV or less in HSE06-D3(BJ) and RPBE (under 1%), and by 0.031 eV in rev-vdW-DF2 (3%). In the 38 quickest of 64 cases that were repeated whole, r²SCAN+rVV10's values differed by a median 0.013 eV (1%). But three of those searches ended with another path or site, and had values up to fourfold, or 1.5 eV, apart.", "In 97 random steps of this kind, searched with one potential, a second search with twice the tries found a path more than 0.1 eV lower, or one with no barrier, in 16, where barriers averaged 0.9 eV. Three slower ones hadn't ended, and neither search can find a mechanism that wasn't among its routes.", "In our DFT code, a finer k-mesh moved barriers and reaction energies by under 0.01 eV on average (under 1%), and by 0.17 eV at most.", "Energies are electronic ones, extrapolated to no smearing, with no zero-point, thermal or entropy terms and no spin–orbit coupling. They hold for this slab and coverage, and the slab's size wasn't varied for this case."], "reacting_bonds": {"site_and_mechanism": "at an OH bonded to one Si, with that group's own hydrogen", "bonds_to_form": ["H109–Cl115", "In113–O105"], "bonds_to_break": ["O105–H109"], "bonds_free_to_break_or_stay": ["In113–Cl115"]}, "outcome": "One saddle was found on the path. The path's largest rise is from the adsorbed complex to the products apart.", "values": [{"quantity": "barrier", "definition": "The energy of the saddle less that of the adsorbed complex. The path itself starts 0.16 eV above the latter, and no barrier between those two was calculated.", "eV": {"r²SCAN+rVV10": 0.66, "CCSD(T) on a cluster": 0.78, "HSE06-D3(BJ)": 0.76, "rev-vdW-DF2": 0.69, "RPBE": 0.99, "ωB97M-V on a cluster": 0.8}, "agreement": "The slab's 3 methods with dispersion span 0.10 eV, or 15% of r²SCAN+rVV10's value.", "zero_point_term_to_add_eV": {"r²SCAN+rVV10": -0.1}}, {"quantity": "saddle's energy from the gas", "definition": "The energy of the saddle less that of the reactants apart. It's negative where the saddle lies below the gas's level.", "eV": {"r²SCAN+rVV10": -0.66, "CCSD(T) on a cluster": -0.62, "HSE06-D3(BJ)": -0.6, "rev-vdW-DF2": -0.46, "RPBE": 0.49, "ωB97M-V on a cluster": -0.61}, "agreement": "The slab's 3 methods with dispersion agree on the sign, and span 0.20 eV, or 30% of r²SCAN+rVV10's value. RPBE, without dispersion, has the opposite sign to r²SCAN+rVV10.", "zero_point_term_to_add_eV": {"r²SCAN+rVV10": -0.08}}, {"quantity": "reverse barrier", "definition": "The energy of the saddle less that of the path's end.", "eV": {"r²SCAN+rVV10": 0.06, "CCSD(T) on a cluster": 0.15, "HSE06-D3(BJ)": 0.11, "rev-vdW-DF2": 0.1, "RPBE": 0.12, "ωB97M-V on a cluster": 0.12}, "agreement": "The slab's 3 methods with dispersion span 0.05 eV.", "zero_point_term_to_add_eV": {"r²SCAN+rVV10": -0.02}}, {"quantity": "largest rise", "definition": "Each method's own largest rise from one state to a later one, between the reactants and the products, among the states that it calculated. In r²SCAN+rVV10 it's from the adsorbed complex to the products apart.", "eV": {"r²SCAN+rVV10": 1.07, "CCSD(T) on a cluster": 1.01, "HSE06-D3(BJ)": 1.11, "rev-vdW-DF2": 1.03, "RPBE": 0.99, "ωB97M-V on a cluster": 1.06}, "agreement": "The slab's 3 methods with dispersion span 0.08 eV, or 7% of r²SCAN+rVV10's value.", "zero_point_term_to_add_eV": {"r²SCAN+rVV10": -0.13}}, {"quantity": "adsorption energy", "definition": "The energy of the adsorbed complex less that of the reactants apart. It's negative where the gas binds, before it reacts. Places near the reacting sites were searched, and DFT also began from the lowest pose of a separate search over the whole face.", "eV": {"r²SCAN+rVV10": -1.33, "CCSD(T) on a cluster": -1.4, "HSE06-D3(BJ)": -1.36, "rev-vdW-DF2": -1.15, "RPBE": -0.5, "ωB97M-V on a cluster": -1.41}, "agreement": "The slab's 3 methods with dispersion agree on the sign, and span 0.21 eV, or 16% of r²SCAN+rVV10's value. RPBE, without dispersion, has the same sign as r²SCAN+rVV10.", "zero_point_term_to_add_eV": {"r²SCAN+rVV10": 0.02}}, {"quantity": "reaction energy", "definition": "The energy of the products apart less that of the reactants apart. It's negative where the step releases energy. The surface after was relaxed from this path's end, and may not be in its lowest form.", "eV": {"r²SCAN+rVV10": -0.26, "CCSD(T) on a cluster": -0.39, "HSE06-D3(BJ)": -0.26, "rev-vdW-DF2": -0.12, "RPBE": 0.47, "ωB97M-V on a cluster": -0.35}, "agreement": "The slab's 3 methods with dispersion agree on the sign, and span 0.14 eV, or 54% of r²SCAN+rVV10's value. RPBE, without dispersion, has the opposite sign to r²SCAN+rVV10.", "zero_point_term_to_add_eV": {"r²SCAN+rVV10": -0.11}}, {"quantity": "reaction energy to the lowest product found", "definition": "The same equation's energy, to the lowest product of a separate search over sites and conformers, which a learned potential proposed and DFT relaxed. No path to that product was calculated. This case's series take this value. Its route or site, before it relaxed: at an OH bonded to one Si, with the proton of a neighbour, an OH bonded to one Si. In it O98 is bonded to Si74 and In113; H102 is bonded to O105; O105 is bonded to H102, Si81 and In113; In113 is bonded to O98, O105, Cl116 and Cl115.", "eV": {"r²SCAN+rVV10": -0.41, "HSE06-D3(BJ)": -0.42, "rev-vdW-DF2": -0.25, "RPBE": 0.29}, "agreement": "The slab's 3 methods with dispersion agree on the sign, and span 0.17 eV, or 41% of r²SCAN+rVV10's value. RPBE, without dispersion, has the opposite sign to r²SCAN+rVV10."}, {"quantity": "reaction energy before anything leaves", "definition": "The energy of the path's end less that of the reactants apart.", "eV": {"r²SCAN+rVV10": -0.73, "CCSD(T) on a cluster": -0.77, "HSE06-D3(BJ)": -0.71, "rev-vdW-DF2": -0.56, "RPBE": 0.37, "ωB97M-V on a cluster": -0.73}, "agreement": "The slab's 3 methods with dispersion agree on the sign, and span 0.17 eV, or 23% of r²SCAN+rVV10's value. RPBE, without dispersion, has the opposite sign to r²SCAN+rVV10.", "zero_point_term_to_add_eV": {"r²SCAN+rVV10": -0.06}}, {"quantity": "desorption energy of what leaves", "definition": "The energy of the products apart less that of the path's end. It includes the surface's relaxation afterwards, and no barrier to it was searched for.", "eV": {"r²SCAN+rVV10": 0.47, "CCSD(T) on a cluster": 0.38, "HSE06-D3(BJ)": 0.45, "rev-vdW-DF2": 0.44, "RPBE": 0.09, "ωB97M-V on a cluster": 0.39}, "agreement": "The slab's 3 methods with dispersion agree on the sign, and span 0.03 eV, or 6% of r²SCAN+rVV10's value. RPBE, without dispersion, has the same sign as r²SCAN+rVV10.", "zero_point_term_to_add_eV": {"r²SCAN+rVV10": -0.05}}], "rate_constants": {"about": "log₁₀ of rates in s⁻¹ over one saddle at one site, by harmonic transition-state theory. Each takes its method's energies, and r²SCAN+rVV10's quantum vibrations of the atoms that the zero-point terms cover, with those under 50 cm⁻¹ raised to that. The spread is that of the methods with dispersion. It isn't the whole error, since tunnelling, other paths, anharmonic motion and the other atoms' entropy are left out. None is given where a barrier is too low for the theory, or from a molecule that the method binds by under 3kT. They haven't been checked against measurements, and aren't rates of growth or etching.", "tables": [{"of": "From the gas over the saddle. It's for a free site and an ideal gas at 1 Torr, and holds while adsorbed molecules mostly desorb again. None is given where they would mostly fill the site. The products lie above this saddle, so the whole step can be far slower.", "rates": [{"celsius": 400, "log10_per_second": {"r²SCAN+rVV10": null, "CCSD(T) on a cluster": null, "HSE06-D3(BJ)": null, "rev-vdW-DF2": 4.1, "RPBE": -3.0, "ωB97M-V on a cluster": null}}]}, {"of": "From the adsorbed complex over the saddle. The molecule can desorb instead, so this doesn't rank gases by how readily they react. The products lie above this saddle, so the whole step can be far slower.", "rates": [{"celsius": 100, "log10_per_second": {"r²SCAN+rVV10": 4.5, "CCSD(T) on a cluster": 3.0, "HSE06-D3(BJ)": 3.1, "rev-vdW-DF2": 4.1, "RPBE": 0.1, "ωB97M-V on a cluster": 2.7}, "spread_in_decades": 1.8}, {"celsius": 200, "log10_per_second": {"r²SCAN+rVV10": 6.1, "CCSD(T) on a cluster": 4.9, "HSE06-D3(BJ)": 5.0, "rev-vdW-DF2": 5.8, "RPBE": 2.6, "ωB97M-V on a cluster": 4.7}, "spread_in_decades": 1.4}, {"celsius": 300, "log10_per_second": {"r²SCAN+rVV10": 7.1, "CCSD(T) on a cluster": 6.1, "HSE06-D3(BJ)": 6.2, "rev-vdW-DF2": 6.9, "RPBE": 4.3, "ωB97M-V on a cluster": 5.9}, "spread_in_decades": 1.2}, {"celsius": 400, "log10_per_second": {"r²SCAN+rVV10": 7.8, "CCSD(T) on a cluster": 7.0, "HSE06-D3(BJ)": 7.1, "rev-vdW-DF2": 7.6, "RPBE": 5.4, "ωB97M-V on a cluster": 6.8}, "spread_in_decades": 1.0}]}, {"of": "Backwards from the path's end over the saddle. The molecule can desorb instead, so this doesn't rank gases by how readily they react.", "rates": [{"celsius": 100, "log10_per_second": {"r²SCAN+rVV10": 11.8, "CCSD(T) on a cluster": 10.7, "HSE06-D3(BJ)": 11.1, "rev-vdW-DF2": 11.3, "RPBE": null, "ωB97M-V on a cluster": 11.0}, "spread_in_decades": 1.1}, {"celsius": 200, "log10_per_second": {"r²SCAN+rVV10": 11.9, "CCSD(T) on a cluster": 11.0, "HSE06-D3(BJ)": 11.4, "rev-vdW-DF2": 11.5, "RPBE": null, "ωB97M-V on a cluster": 11.3}, "spread_in_decades": 0.9}, {"celsius": 300, "log10_per_second": {"r²SCAN+rVV10": 12.0, "CCSD(T) on a cluster": 11.3, "HSE06-D3(BJ)": 11.6, "rev-vdW-DF2": 11.7, "RPBE": null, "ωB97M-V on a cluster": 11.5}, "spread_in_decades": 0.7}, {"celsius": 400, "log10_per_second": {"r²SCAN+rVV10": 12.1, "CCSD(T) on a cluster": 11.4, "HSE06-D3(BJ)": 11.7, "rev-vdW-DF2": 11.8, "RPBE": null, "ωB97M-V on a cluster": 11.6}, "spread_in_decades": 0.7}]}]}, "notes": ["HSE06-D3(BJ)'s exact exchange is on VASP's coarser grid (PRECFOCK = Fast). "], "states": {"about": "All of these are r²SCAN+rVV10's, unless a key names another method. An atom's number is its place in the cell, and a bonded neighbour is any atom within about 1.3 times the sum of the covalent radii, which at a saddle can be a mere contact. Energies count from the surface before the step, with any arriving gas far away. An imaginary wavenumber is from DFT's curvature along a direction that the optimiser's model gave, so its size is roughly a lower limit. Stiff vibrations are the harmonic ones above 1300 cm⁻¹, of the atoms around the reacting bonds alone. A slab's gap and edges are those of the whole thin slab at its k-points, surface states and underside included, so they aren't the material's own. Where a molecule has no bound empty level, its LUMO is a state of its box. The dipole is the whole cell's, and is positive where its positive end is on top. Bader's charges are from VASP's smooth valence density, in basins that critic2 found, and in tests lay up to 0.23 e from those of our DFT code (about 6% of Si's, and 10% of H's). ", "in_order": [{"state": "the surface before the step", "is": "a minimum", "lengths_Å": {"O105–H109": 0.96}, "stiff_vibrations_per_cm": [3772], "bonded_neighbours_Å": {"O105": "H109 0.96, Si81 1.63", "H109": "O105 0.96"}, "bader_charges_e": {"O105": -1.47, "H109": 0.68}, "gap_eV": {"r²SCAN+rVV10": 6.71, "HSE06-D3(BJ)": 7.75}, "band_edges_from_the_vacuum_eV": {"r²SCAN+rVV10": {"highest_filled": -8.31, "lowest_empty": -1.59}, "HSE06-D3(BJ)": {"highest_filled": -9.19, "lowest_empty": -1.44}}, "dipole_e_Å": -0.1}, {"state": "the arriving gas", "is": "a molecule of InCl₃", "lengths_Å": {"In113–Cl115": 2.3}, "bonded_neighbours_Å": {"In113": "Cl114 2.30, Cl115 2.30, Cl116 2.30", "Cl115": "In113 2.30"}, "bader_charges_e": {"In113": 1.59, "Cl115": -0.53}, "homo_lumo_gap_eV": {"r²SCAN+rVV10": 4.8, "HSE06-D3(BJ)": 5.73}}, {"state": "the adsorbed complex", "is": "a minimum off the path, the lowest that was found with the gas whole, which may lie at another site", "energy_eV": -1.33, "lengths_Å": {"In113–Cl115": 2.35, "In113–O108": 2.23, "Cl115–H103": 2.24}, "stiff_vibrations_per_cm": [3790], "bonded_neighbours_Å": {"H103": "O99 0.97", "O108": "H112 0.98, Si84 1.68, In113 2.23", "In113": "O108 2.23, Cl114 2.31, Cl116 2.34, Cl115 2.35", "Cl115": "In113 2.35"}, "bader_charges_e": {"H103": 0.66, "O108": -1.48, "In113": 1.69, "Cl115": -0.58, "sum over the atoms from the gas": -0.03}, "gap_eV": {"r²SCAN+rVV10": 5.1, "HSE06-D3(BJ)": 6.03}, "dipole_e_Å": -0.44, "other_bonds_since_the_reactants": "O108–In113 formed"}, {"state": "the path's start", "is": "a minimum", "energy_eV": -1.17, "lengths_Å": {"H109–Cl115": 2.12, "In113–O105": 2.36, "O105–H109": 0.99, "In113–Cl115": 2.43}, "other_bonds_since_the_reactants": "O97–In113 formed"}, {"state": "the saddle", "is": "a saddle", "energy_eV": -0.66, "lengths_Å": {"H109–Cl115": 1.37, "In113–O105": 2.06, "O105–H109": 1.5, "In113–Cl115": 3.11}, "angles_deg": {"O105–H109–Cl115": 157, "In113–Cl115–H109": 53, "H109–O105–In113": 89, "Cl115–In113–O105": 62}, "stiff_vibrations_per_cm": [1800], "bonded_neighbours_Å": {"O105": "Si81 1.61, In113 2.06", "H109": "Cl115 1.37", "In113": "O105 2.06, O97 2.30, Cl114 2.30, Cl116 2.33", "Cl115": "H109 1.37"}, "bader_charges_e": {"O105": -1.45, "H109": 0.45, "In113": 1.79, "Cl115": -0.5}, "gap_eV": {"r²SCAN+rVV10": 5.01, "HSE06-D3(BJ)": 5.99}, "dipole_e_Å": -0.52, "other_bonds_since_the_reactants": "O97–In113 formed"}, {"state": "the path's end", "is": "a minimum", "energy_eV": -0.73, "lengths_Å": {"H109–Cl115": 1.34, "In113–O105": 2.03, "O105–H109": 1.64, "In113–Cl115": 3.88}, "stiff_vibrations_per_cm": [2188], "bonded_neighbours_Å": {"O105": "Si81 1.61, In113 2.03", "H109": "Cl115 1.34", "In113": "O105 2.03, O97 2.24, Cl114 2.30, Cl116 2.33", "Cl115": "H109 1.34"}, "bader_charges_e": {"O105": -1.46, "H109": 0.41, "In113": 1.78, "Cl115": -0.45}, "gap_eV": {"r²SCAN+rVV10": 5.02, "HSE06-D3(BJ)": 6.0}, "dipole_e_Å": -0.49, "other_bonds_since_the_reactants": "O97–In113 formed"}, {"state": "the surface after the step", "is": "a minimum", "lengths_Å": {"In113–O105": 1.99}, "bonded_neighbours_Å": {"O105": "Si81 1.59, In113 1.99", "In113": "O105 1.99, O97 2.26, Cl114 2.31, Cl116 2.35"}, "bader_charges_e": {"O105": -1.47, "In113": 1.79}, "gap_eV": {"r²SCAN+rVV10": 5.12, "HSE06-D3(BJ)": 6.09}, "band_edges_from_the_vacuum_eV": {"r²SCAN+rVV10": {"highest_filled": -8.12, "lowest_empty": -3.01}, "HSE06-D3(BJ)": {"highest_filled": -8.8, "lowest_empty": -2.71}}, "dipole_e_Å": -0.4, "other_bonds_since_the_reactants": "O97–In113 formed"}, {"state": "the leaving gas", "is": "a molecule of HCl", "lengths_Å": {"H109–Cl115": 1.28}, "stiff_vibrations_per_cm": [2970], "bonded_neighbours_Å": {"H109": "Cl115 1.28", "Cl115": "H109 1.28"}, "bader_charges_e": {"H109": 0.29, "Cl115": -0.29}, "homo_lumo_gap_eV": {"r²SCAN+rVV10": 7.8, "HSE06-D3(BJ)": 8.31}}]}, "structures": {"about": "Positions in Å of the reacting groups and the atoms that hold them, with the vacuum along +z. The slab is periodic in its plane, so two bonded atoms may be printed a cell apart. The minima and saddles are r²SCAN+rVV10's.", "the path's start": "Si81 5.04 12.28 12.72; O97 5.20 8.24 13.84; O105 4.86 11.52 14.18; H109 4.50 12.10 14.90; In113 4.27 9.72 15.60; Cl114 6.24 9.10 16.65; Cl115 3.41 11.72 16.68; Cl116 2.28 8.51 15.34", "the saddle": "Si81 5.02 12.27 12.76; O97 5.34 8.19 13.84; O105 4.81 11.53 14.18; H109 4.04 12.28 15.22; In113 4.53 9.81 15.26; Cl114 6.24 9.52 16.79; Cl115 3.30 12.44 16.37; Cl116 2.41 8.86 15.47", "the path's end": "Si81 5.02 12.27 12.78; O97 5.39 8.16 13.83; O105 4.76 11.58 14.21; H109 3.83 12.55 15.14; In113 4.69 9.80 15.19; Cl114 6.37 9.59 16.75; Cl115 3.10 13.24 16.02; Cl116 2.53 9.04 15.62"}, "run_times": ["search for the step's paths with the learned potential PET-MAD and D3(BJ) (116 atoms): 4,686 s on 16 vCPUs (AMD EPYC).", "first guesses at the step's saddles with the learned potential PET-MAD and D3(BJ) (116 atoms): 306 s on 16 vCPUs (Intel Xeon).", "searches for saddles and their ends with a learned potential, and not DFT, 3 runs (116 atoms): 18 to 178 s each on one shared H100.", "relaxations with a learned potential, and not DFT, 2 runs (114 to 116 atoms): 29 to 48 s each on one shared H100.", "checks of the proposed structures with the learned potential PET-MAD and D3(BJ), 2 runs (116 atoms): 61 to 279 s each on 8 vCPUs (AMD EPYC).", "search for the lowest product with the learned potential PET-MAD and D3(BJ) (116 atoms): 577 s on 16 vCPUs (AMD EPYC).", "single points of a molecule or a capped cluster in HSE06-D3(BJ), ωB97M-V, r²SCAN+rVV10, in a triple-zeta basis, in PySCF, 4 runs (2 to 20 atoms): 7 to 236 s each on 8 vCPUs (AMD EPYC, Intel Xeon).", "CCSD(T) of a molecule or a capped cluster in a triple-zeta basis, with MP2 in a quadruple-zeta one, in PySCF, 3 runs (2 to 18 atoms): 6 to 208 s each on 8 vCPUs (AMD EPYC).", "single points of a molecule or a capped cluster in HSE06-D3(BJ), ωB97M-V, r²SCAN+rVV10, in a triple-zeta basis, in PySCF, 3 runs (22 atoms): 159 to 287 s each on 16 vCPUs (AMD EPYC).", "CCSD(T) of a molecule or a capped cluster in a triple-zeta basis, with MP2 in a quadruple-zeta one, in PySCF, in which at least one calculation stopped for want of memory, 3 runs (22 atoms): 85 to 102 s each on 16 vCPUs (AMD EPYC).", "CCSD(T) of a molecule or a capped cluster in a triple-zeta basis, with MP2 in a quadruple-zeta one, in PySCF, 3 runs (22 atoms): 1,955 to 2,088 s each on 32 vCPUs (AMD EPYC).", "CCSD(T) of a molecule or a capped cluster in a triple-zeta basis, with MP2 in a quadruple-zeta one, in PySCF (20 atoms): 1,976 s on 16 vCPUs (AMD EPYC)."]}